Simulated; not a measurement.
{"formula": "CrMnCoGa", "space_group": "Imm2", "property": "magnetic ground state among collinear orders", "method": {"name": "r²SCAN", "program": "dft", "known_error": "On metals of V to Ni other than oxides and halides in our tests, it told rightly whether a magnet has a net moment or is an antiferromagnet in 82 of 96, made strong magnets' net moments 14% too large on average, and gave moments to 13 of 22 that have no magnetic order. Its competing phases and elements may have used any of our builds. Put on one zero, their energies agreed within 0.13 meV per atom in nine of ten, but about one magnetic run in fifty ended in another state."}, "notes": ["The moments are spins alone, and a site's is that within a sphere whose radius is about 0.4 of its atom's shortest bond.", "r²SCAN puts the magnetic metals Cr, Fe and Co too low in energy beside many of their compounds, so one that has been made can seem unstable, most of all where that element is among its competing phases.", "Plain r²SCAN's moments in the antiferromagnetic metals that we tested were about right where the measured ones are large, but 1 to 2 μB too high where those are about 2 μB or less. Plain r²SCAN also gives moments, small or large, to many metals that have no magnetic order."], "caution": "Some of these results are doubtful; see the notes after them.", "structure": {"cell": {"a": 3.039, "b": 4.168, "c": 8.126}, "sites": [["Cr", "2a", 0, 0, 0], ["Mn", "2b", 0, 0.5, 0.2514], ["Co", "2b", 0, 0.5, 0.7489], ["Ga", "2a", 0, 0, 0.4911]], "relaxed_in": "r²SCAN", "starting_structure": "a calculated one from the Open Quantum Materials Database"}, "values": {"magnetic_order": "antiferromagnetic", "kind_of_order_is_decided_in_this_method": true, "net_moment_μB_per_formula_unit": 0.0, "site_moments_μB": {"Cr": [2.63, -2.63], "Mn": [3.37, -3.37], "Co": [1.54, -1.54], "Ga": [0.04, -0.04]}, "list_of_orders": [{"order": "the ground state's order (spins opposed in all of the Cr–Mn pairs at 2.53 Å, none of the Co–Cr pairs at 2.53 Å and none of the Co–Mn pairs at 2.58 Å)", "energy_meV_per_magnetic_atom": -272}, {"order": "Cr opposed to Mn and Co (spins opposed in all of the Cr–Mn pairs at 2.53 Å, all of the Co–Cr pairs at 2.53 Å and none of the Co–Mn pairs at 2.58 Å)", "energy_meV_per_magnetic_atom": -203}, {"order": "spins opposed in all of the Cr–Mn pairs at 2.53 Å, all of the Co–Cr pairs at 2.53 Å and half of the Co–Mn pairs at 2.58 Å", "energy_meV_per_magnetic_atom": -119}, {"order": "Cr opposed to Mn (spins opposed in all of the Cr–Mn pairs at 2.53 Å, none of the Co–Cr pairs at 2.53 Å and all of the Co–Mn pairs at 2.58 Å) (0.8 μB on Co)", "energy_meV_per_magnetic_atom": -101}, {"order": "parallel spins", "energy_meV_per_magnetic_atom": 0}]}, "ground_state": {"method": "r²SCAN", "program": "dft", "energy_above_hull_meV_per_atom": 64}, "notes_on_the_results": {"notes": ["By their coarse meshes of k-points, the list's energies can be several meV off.", "The crystal's relaxation began in space group F-43m with 4 atoms in the primitive cell, and didn't keep that symmetry.", "Spins are opposed in all of the Cr–Mn pairs at 2.53 Å and in none of the Co–Cr pairs at 2.53 Å. The spins form (001) layers 2.0 Å apart, two up and two down. In the usual cubic axes of the undistorted crystal, they are (100) layers.", "This is the lowest state found from 31 collinear starts. The list's distances and energies, per Cr or Mn or Co atom, are from rougher runs with fewer k-points, on one structure close to the final one. With the two compared states relaxed and with the full k-points, this state lies 224 meV per Cr or Mn or Co atom below parallel spins. The list leaves out further states, from −54 up.", "Parallel spins gain 89 meV per Cr or Mn or Co atom by a distortion that changes the crystal's symmetry, to which an opposed order led, and the comparison allows for that."]}}